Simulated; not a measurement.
{"formula": "LaIrF6", "space_group": "P-31c", "property": "elastic stiffness", "method": {"name": "r²SCAN, from the stresses under strains of about 1% with the atoms relaxed, at 0 K", "program": "dft", "known_error": "In our tests of r²SCAN on semiconductors and insulators without moments, the bulk modulus was typically 6% from the measured one (167 crystals), and the shear modulus 4%, mostly too high (57)."}, "notes": ["The constants are the independent ones, in Voigt's notation, with x along a and y in the plane of a and b.", "The values leave out spin–orbit coupling.", "The remaining notes are on the crystal's structure and ground state.", "In our tests on compounds of Rh, Ir, Pd, Pt or Au with oxygen or a halogen, the gap in r²SCAN was typically 30 to 50% narrower than HSE06's, which may itself be too wide.", "With spin–orbit coupling a gap in r²SCAN is usually too narrow, so it needn't be nearer the real one than the gap without."], "caution": "Some of these results are doubtful; see the notes after them.", "values": {"bulk_modulus_GPa": null, "shear_modulus_GPa": null, "young_modulus_GPa": null, "poisson_ratio": null, "elastically_stable": null, "elastic_constants_GPa": {"C11": 22.1, "C12": 11.7, "C13": 18.4, "C33": 47.7, "C44": 9.5, "C15": -6.5}, "density_g_per_cm3": 5.85}, "structure": {"cell": {"a": 5.308, "c": 10.363}, "sites": [["La", "2c", "1/3", "2/3", 0.25], ["Ir", "2b", 0, 0, 0], ["F", "12i", -0.0108, 0.2949, 0.1174]], "relaxed_in": "r²SCAN", "starting_structure": "a calculated one from the Alexandria database"}, "ground_state": {"method": "r²SCAN", "program": "dft", "energy_above_hull_meV_per_atom": 92, "magnetic_order": "none"}, "notes_on_the_results": {"notes": ["Hill's mean would give a bulk modulus of 18.9 GPa and a shear modulus of 4.4 GPa. Those may be far off, and don't count as results, since a strain in the proportions ε₄ = −0.7, ε₆ = 1 costs too little to tell whether the crystal is mechanically stable."]}, "run_times": {"this_property": ["r²SCAN relaxation in a fixed cell for the elastic constants, 5 runs (16 atoms, 75 k-points): from 8 s (2 steps) to 15 s (4 steps) on 16 vCPUs (Intel Xeon), summing to 62 s."]}}